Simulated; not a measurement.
{"formula": "RbLaSi(CN2)4", "space_group": "I-4", "property": "elastic stiffness", "method": {"name": "r²SCAN, from the stresses under strains of about 1% with the atoms relaxed, at 0 K", "program": "dft", "known_error": "In our tests of r²SCAN on semiconductors and insulators without moments, the bulk modulus was typically 6% from the measured one (167 crystals), and the shear modulus 4%, mostly too high (57)."}, "notes": ["The constants are the independent ones, in Voigt's notation, with x along a and y in the plane of a and b.", "The remaining notes are on the crystal's structure and ground state.", "The gap in r²SCAN is typically 20 to 30% too narrow, by our tests."], "structure": {"cell": {"a": 8.516, "c": 6.865}, "sites": [["Rb", "2a", 0, 0, 0], ["La", "2c", 0, 0.5, 0.25], ["Si", "2d", 0, 0.5, 0.75], ["C", "8g", 0.1896, 0.2759, 0.632], ["N", "8g", 0.0956, 0.6222, 0.9089], ["N", "8g", 0.1566, 0.7446, 0.3338]], "relaxed_in": "r²SCAN", "starting_structure": "a calculated one from the Materials Project"}, "values": {"bulk_modulus_GPa": null, "shear_modulus_GPa": null, "young_modulus_GPa": null, "poisson_ratio": null, "elastically_stable": false, "elastic_constants_GPa": {"C11": 29.5, "C12": 22.4, "C13": 1.9, "C33": 69.4, "C44": 12.8, "C66": 42.1, "C16": 13.8}, "density_g_per_cm3": 2.75}, "ground_state": {"method": "r²SCAN", "program": "dft", "energy_above_hull_meV_per_atom": 23, "magnetic_order": "none"}, "notes_on_the_results": {"notes": ["The crystal is mechanically unstable, and has no moduli: a strain in the proportions ε₁ = 1, ε₂ = −1, ε₆ = −0.6 lowers its energy. That strain's stiffness is so near zero that a small error could reverse this."]}, "run_times": {"this_property": ["r²SCAN relaxation in a fixed cell for the elastic constants, 5 runs (15 atoms, 96 k-points): from 11 s (3 steps) to 35 s (7 steps) on 16 vCPUs (AMD EPYC), summing to 2.1 min."]}}